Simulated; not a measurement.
{"formula": "ZrCoNiSn", "space_group": "F-43m", "property": "Mössbauer parameters", "of": {"nucleus": "119Sn"}, "method": {"name": "r²SCAN", "program": "dft", "known_error": "In our tests its isomer shifts missed 27 measured ones by 0.12 mm/s on average, and its splittings were typically a quarter off, and too large for tin(II)."}, "notes": ["The parameters are for atoms at rest. Velocities are for the γ ray of 23.87 keV. The splitting has the sign of eQVzz, for the excited level's tabulated quadrupole moment Q of −132 mb (Stone, IAEA, INDC(NDS)-0833, 2021).", "The hyperfine field rests on the calculated magnetic order, leaves out its orbital and dipolar parts, and isn't given as a value. At Sb in Pd₂MnSb it was 15% too large (Phys. Rev. C 13, OSTI 7362589).", "The isomer shift is against CaSnO₃ or SnO₂, from the density at the nucleus by a straight line that is fitted to the measured shifts of 27 sites. How well it ranks similar crystals hasn't been tested.", "Spin–orbit coupling is left out, which can move the gradients at and beside Sn. In our tests it moved some heavy elements' by next to nothing, and Bi's in Bi₂Se₃ by over half.", "The gradients are those of the magnetic state, whose order, uneven filling of the orbitals or slight distortion can give a site a gradient or an asymmetry that the structure's symmetry forbids.", "The remaining notes are on the crystal's structure and ground state.", "r²SCAN puts the magnetic metals Cr, Fe and Co too low in energy beside many of their compounds, so one that has been made can seem unstable, most of all where that element is among its competing phases.", "r²SCAN can give a metal moments that are too large, or that the real one lacks, and can choose the wrong order."], "caution": "The crystal's structure or ground state is in some doubt; see the notes after the results.", "structure": {"cell": {"a": 6.287}, "sites": [["Zr", "4a", 0, 0, 0], ["Co", "4c", 0.25, 0.25, 0.25], ["Ni", "4d", 0.75, 0.75, 0.75], ["Sn", "4b", 0.5, 0.5, 0.5]], "relaxed_in": "r²SCAN", "starting_structure": "a calculated one from the Open Quantum Materials Database"}, "values": {"sites": {"Sn": {"isomer_shift_mm_per_s": 1.23, "quadrupole_splitting_mm_per_s": 0.13, "Vzz_1e21_V_per_m2": -1.56, "asymmetry": 0, "Vzz_axis": "along ⟨111⟩ (along its bonds to Co and Ni)", "contact_hyperfine_field_T": null}}}, "ground_state": {"method": "r²SCAN", "program": "dft", "energy_above_hull_meV_per_atom": 165, "magnetic_order": "antiferromagnetic"}, "notes_on_the_results": {"notes": ["At Sn the calculation gives a contact hyperfine field of size 3.8 T.", "By Löwdin's projections, Sn's valence shell holds 1.32 s and 3.29 p electrons, of which the p orbital along the axis of Vzz holds 1.10 electrons, and the two across it 1.09 each on average. These counts move charge from anions to cations, so they compare only between sites with like neighbours, and to about 0.03 electron. In our tests an imbalance of under 0.2 electron followed the gradient poorly. In a few test crystals an s electron was worth about +3.6 mm/s of shift, and a p electron −0.4.", "The structure's symmetry would allow no gradient at Sn, but the magnetic order, or a distortion too slight to be shown, breaks that symmetry.", "The remaining notes are on the crystal's structure and ground state.", "In its magnetic order, a distortion strains the crystal by up to 0.3% and shifts atoms by up to 0.02 Å, which is averaged out in the structure that is given."]}, "run_times": {"this_property": ["r²SCAN single point with electric field gradients, 2 runs (8 atoms, spin-polarised): 28 s (1,372 k-points) and 71 s (4,000 k-points) on 16 vCPUs (Intel Xeon).", "r²SCAN single point (8 atoms, 864 k-points, spin-polarised): 35 s on 16 vCPUs (Intel Xeon).", "Together these used 36 vCPU-minutes."]}}